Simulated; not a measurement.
{"material": "amorphous Ca₀.₇Al₀.₃O₀.₉₉N₀.₁₁ on GaN", "family": "amorphous insulators on GaN and silicon carbide", "design": {"channel": "GaN", "host": "Ca", "guest": "Al", "share": 0.3, "nitrogen": 0.1}, "what": "band alignment of amorphous Ca₀.₇Al₀.₃O₀.₉₉N₀.₁₁ on GaN(0001)", "method": "The line-up is the mean of 10 stacks in r²SCAN, and the insulator's edges are the median of 6 vibrating cells in dielectric-dependent PBE0. All were quenched with the learned potential PET-MAD. The channel's edges are HSE06's, with spin–orbit coupling. The code is our DFT code, but for the channel's lattice and spin–orbit shift and the permittivity, which are VASP's. The interfaces are abrupt, with no interlayer. A stack has a gap if r²SCAN gives it over 0.3 eV at its one k-point. The others are averaged in, and the barriers are unsound if they are the majority. The optical permittivity is from r²SCAN in VASP.", "check_against_measurements": {"summary": "Barriers for holes were compared with 18 photoemission values from three groups, mostly of simple oxides on GaN. A change of insulator within one group's values was 0.63 eV off, against 1.03 eV for predicting no change, but among the metal oxides alone it was hardly better than predicting no change. Barriers for electrons failed the same check (1.6 eV off, no better than no change), and oxynitrides, the interface's own dipole and the other properties are unchecked.", "properties": {"barrier for holes": {"bar": "missed, with an error in a change of 0.63 eV, where 0.5 was allowed and predicting no change gives 1.03", "least_change_taken_as_resolved": "0.65 eV"}}, "failed": {"barrier for electrons": "an error in a change of 1.63 eV, against a bar of 0.50 and 1.60 for predicting no change"}}, "known_limit": "Against 12 measured cases on GaN and SiC, ten of this method's conduction edges were within about 0.8 eV, as often high as low. MgO's was about 3 eV too low, and that of an oxide of Al and Ti 1.5 eV too high. So a change in the barrier for electrons between insulators was no better than predicting none.", "caveats": ["By our own rule, a cell is partly crystallised if its cations' strongest Bragg peak is over half a perfect crystal's. Glassy ones have 0.15 to 0.4 of it, and some lie between.", "The hybrid's gaps of these glasses can miss those of real films by about 2 eV either way. Silica's is 9.9 eV against a measured 8.9 (Afanas'ev and Stesmans, 2000), and MgO's barriers on GaN are 2.3 eV for holes and 0.1 for electrons, against a measured 1.2 and 2.8 (Supardan and colleagues, 2019)."], "percent_of_stacks_with_a_gap": 90.0, "channel_gap_ev": 3.154, "values": {"electron_barrier_ev": 1.367, "hole_barrier_ev": 0.115, "insulator_gap_ev": 4.635}, "standard_errors_of_sampling": {"electron_barrier_ev": 0.163, "hole_barrier_ev": 0.198, "insulator_gap_ev": 0.106}, "partly_crystallised_but_counted_with_the_rest": {"stacks": "0 of 10", "cells_of_the_glass": "0 of 6"}, "definitions": "The barrier for holes is the channel's valence edge less the insulator's, and that for electrons is the insulator's conduction edge less the channel's. By our own rule, the glass's valence edge passes over one filled level for every 20 anions, which in oxides usually puts it 0.2 to 0.7 eV under the highest, and with nitrogen can put it further. Its conduction edge passes over up to as many empty levels that are spread over fewer than ten atoms.", "run_times": ["r²SCAN and HSE06 on the channel's crystal in our DFT code (4 atoms): 11 s on 16 vCPUs (Intel Xeon).", "melt, quench and vibrations of the glass with PET-MAD, 6 runs (113 atoms): 2,043 to 2,479 s each on 4 vCPUs (AMD EPYC).", "r²SCAN relaxation of the glass in our DFT code, 6 runs (113 atoms): 117 to 490 s each on 16 vCPUs (Intel Xeon).", "levels of the glass in our DFT code, once with HSE06 and twice with dielectric-dependent PBE0, 6 runs (113 atoms): 355 to 992 s each on 16 vCPUs (Intel Xeon).", "melt and quench of the insulator on the channel with PET-MAD, 10 runs (302 atoms): 998 to 2,071 s each on 16 vCPUs (AMD EPYC, Intel Xeon).", "r²SCAN relaxation of the stack in our DFT code, 10 runs (392 atoms): 447 to 1,604 s each on 16 vCPUs (Intel Xeon)."]}